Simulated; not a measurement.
{"formula": "CsAgCu2Cl4", "space_group": "I222", "property": "relaxed structure and formation energy", "method": {"name": "r²SCAN+rVV10", "program": "dft"}, "notes": ["A learned potential took the relaxation's first steps, and DFT finished it. No distortion of lower symmetry was looked for, except any that an order of spins or orbitals brings, so the crystal may be unstable against one.", "The hull is built from a list of measured and predicted phases of these elements, in the same method. Most of those were relaxed by a learned potential and then loosely by DFT, which in a few left the potential's cell as it was.", "In our tests the cohesive energies of 22 transition metals missed by 0.4 eV per atom on average, and a compound carries its elements' errors in proportion.", "The formation energy is relative to bcc Cs, fcc Ag, fcc Cu and Cl₂ molecules.", "Our list of phases has no other structure of this formula, so none was compared.", "r²SCAN binds monovalent Cu in halides too weakly against divalent Cu and the metal, by 0.3 to 0.5 eV for each Cu atom in our tests against measurement. So it makes the real CuCl, CuBr and CuI unstable, and halides with less Cu too stable.", "r²SCAN+rVV10 puts Cu's and Ag's filled d levels too high, so such a compound's gap is typically 1 to 2 eV too narrow, and can close."], "values": {"formation_energy_eV_per_atom": -1.038, "energy_above_hull_meV_per_atom": 60, "cohesive_energy_eV_per_atom": 3.22, "band_gap_eV": 2.33, "gap_is_direct": false, "least_direct_gap_eV": 2.83, "density_g_per_cm3": 3.85, "volume_Å3_per_atom": 27.44, "magnetic_order": "none", "dimensions_of_bonding": 3, "is_polar": false, "nearest_neighbours_Å": {"Cu–Cl": 2.12, "Ag–Cl": 2.6, "Cs–Cl": 3.44}, "neighbours": {"Cs": "8 Cl (4 at 3.44 and 4 at 3.46 Å)", "Ag": "4 Cl at 2.60 Å [AgCl₄ tetrahedron, angles 103 to 116°]", "Cu": "2 Cl at 2.12 Å (169° apart) and 1 Cu at 2.60 Å", "Cl": "1 Cu at 2.12 Å, 1 Ag at 2.60 Å (Cu–Cl–Ag 94°) and 2 Cs at 3.44 and 3.46 Å"}, "shortest_distances_of_other_pairs_Å": {"Ag–Cu": 3.48}, "lowest_mixture_of_other_formulas": [{"formula": "CsCu2Cl3", "space_group": "P-1", "share_of_atoms": 0.75, "formation_energy_eV_per_atom": -1.24, "structure_is_by_analogy": true}, {"formula": "AgCl", "space_group": "Fm-3m", "share_of_atoms": 0.25, "formation_energy_eV_per_atom": -0.673, "structure_is_from": "the Materials Project"}], "energy_above_that_mixture_meV_per_atom": 60}, "structure": {"cell": {"a": 6.465, "b": 8.04, "c": 8.448}, "sites": [["Cs", "2a", 0, 0, 0], ["Ag", "2c", 0, 0, 0.5], ["Cu", "4j", 0, 0.5, 0.154], ["Cl", "8k", 0.2484, 0.3287, 0.823]], "relaxed_in": "r²SCAN+rVV10", "before_relaxation": {"source": "a calculated one from the Alexandria database", "space_group": "I222", "cell": {"a": 6.683, "b": 8.38, "c": 8.893}, "sites": [["Cs", "2a", 0, 0, 0], ["Ag", "2c", 0, 0, 0.5], ["Cu", "4j", 0, 0.5, 0.1513], ["Cl", "8k", 0.2472, 0.3404, 0.8282]]}}, "notes_on_the_results": {"notes": ["The CsCu₂Cl₃ in the mixture lies 31 meV per atom below a measured form, which is in space group Cmcm (COD 7246301).", "The relaxed crystal is itself among the listed phases, one from Alexandria.", "No moments survive from a start with parallel spins.", "The band gap is indirect, from the zone-boundary point k = (0, 0, 1) to Γ. The least direct gap lies at Γ. Here k is in the reciprocal axes of the conventional cell."], "on_the_method": {"known_error": "On compounds with a large volume per atom in our tests, it missed measured formation enthalpies by 0.06 eV per atom and volumes by 1.7% on average. Its competing phases and elements may have used any of our builds. Put on one zero, their energies agreed within 0.13 meV per atom in nine of ten, but about one magnetic run in fifty ended in another state."}}, "run_times": {"relaxation_and_ground_state": ["The learned potential PET-MAD, first guess at the structure, which DFT may not use (8 atoms): 13 s on 4 vCPUs (AMD EPYC).", "r²SCAN+rVV10 single point, 2 runs (8 atoms): 14 s (45 k-points, spin-polarised) and 16 s (192 k-points) on 4 vCPUs (Intel Xeon).", "r²SCAN+rVV10 relaxation (8 atoms, 45 k-points, 5 steps): 43 s on 4 vCPUs (Intel Xeon).", "r²SCAN+rVV10 single point with band energies, 2 runs (8 atoms, 45 k-points): 18 s (bands at 51 k-points) and 24 s (bands at 8 k-points) on 4 vCPUs (Intel Xeon).", "Together these used 8.5 vCPU-minutes."]}}